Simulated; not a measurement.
{"formula": "CrAu3", "space_group": "Pmmn", "property": "magnetic ground state among collinear orders", "method": {"name": "r²SCAN", "program": "dft", "known_error": "On metals of V to Ni other than oxides and halides in our tests, it told rightly whether a magnet has a net moment or is an antiferromagnet in 82 of 96, made strong magnets' net moments 14% too large on average, and gave moments to 13 of 22 that have no magnetic order. Its competing phases and elements may have used any of our builds. Put on one zero, their energies agreed within 0.13 meV per atom in nine of ten, but about one magnetic run in fifty ended in another state."}, "notes": ["The moments are spins alone, and a site's is that within a sphere whose radius is about 0.4 of its atom's shortest bond.", "A label such as Au1 counts that element's sites, in the structure's order.", "The values with spin–orbit coupling rest on a further run, with no atom moved and the spins started along c. All the others leave it out.", "r²SCAN puts the magnetic metals Cr, Fe and Co too low in energy beside many of their compounds, so one that has been made can seem unstable, most of all where that element is among its competing phases.", "Plain r²SCAN's moments in the antiferromagnetic metals that we tested were about right where the measured ones are large, but 1 to 2 μB too high where those are about 2 μB or less. Plain r²SCAN also gives moments, small or large, to many metals that have no magnetic order."], "caution": "Some of these results are doubtful; see the notes after them.", "values": {"magnetic_order": "antiferromagnetic", "kind_of_order_is_decided_in_this_method": true, "net_moment_μB_per_formula_unit": 0.0, "site_moments_μB": {"Cr": [3.81, -3.81], "Au1": [0.05, -0.05]}, "with_spin_orbit": {"sizes_of_spin_moments_μB": {"Cr": 3.78}}, "without_it_on_the_same_k_points": {"sizes_of_spin_moments_μB": {"Cr": 3.8}}, "list_of_orders": [{"order": "the ground state's order (spins opposed in half of the Cr–Cr pairs at 4.07 Å, 2/3 at 5.01 Å and none at 5.69 Å)", "energy_meV_per_magnetic_atom": -83}, {"order": "spins opposed in none of the Cr–Cr pairs at 4.07 Å, all at 5.01 Å and none at 5.69 Å", "energy_meV_per_magnetic_atom": -77}, {"order": "spins opposed in half of the Cr–Cr pairs at 4.07 Å, 1/3 at 5.01 Å and none at 5.69 Å", "energy_meV_per_magnetic_atom": -59}, {"order": "spins opposed in all of the Cr–Cr pairs at 4.07 Å, 1/3 at 5.01 Å and none at 5.69 Å", "energy_meV_per_magnetic_atom": -41}, {"order": "parallel spins", "energy_meV_per_magnetic_atom": 0}]}, "structure": {"origin_choice": 2, "cell": {"a": 4.799, "b": 5.731, "c": 4.95}, "sites": [["Cr", "2a", 0.25, 0.25, 0.1674], ["Au", "2b", 0.25, 0.75, 0.1609], ["Au", "4e", 0.25, 0.4995, 0.6687]], "relaxed_in": "r²SCAN", "starting_structure": "a calculated one from the Alexandria database"}, "ground_state": {"method": "r²SCAN", "program": "dft", "energy_above_hull_meV_per_atom": 6}, "notes_on_the_results": {"notes": ["By their coarse meshes of k-points, the list's energies can be several meV off.", "Spins are opposed in half of the Cr–Cr pairs at 4.09 Å and in all at 4.80 Å. The spins form alternating (101) layers, 3.4 Å apart.", "This is the lowest state found from ten collinear starts. The list's distances and energies, per Cr, are from rougher runs with fewer k-points, on the structure relaxed from parallel spins. With the two compared states relaxed and with the full k-points, this state lies 89 meV per Cr below parallel spins. The list leaves out further states, from −28 up.", "In its magnetic order, a distortion shifts atoms by up to 0.01 Å, which is averaged out in the structure that is given."]}}